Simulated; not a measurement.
{"formula": "BaSrAm2O6", "space_group": "P2_1/m", "property": "band gap", "method": {"name": "HSE06, without phonons or spin–orbit coupling", "program": "our DFT code", "known_error": "We have no test on such magnets, and in our tests on four magnetic dioxides of actinides HSE06 missed the measured gap by 0.3 eV on average."}, "notes": ["With americium this gap may depend on the code: in our one test, of its diiodide, VASP's was 0.4 eV narrower than our DFT code's.", "Spin–orbit coupling, which is left out, splits a partly filled f shell, and may change this gap markedly.", "Coordinates of k are in the reciprocal axes of the conventional cell.", "The remaining notes are on the crystal's structure and ground state.", "Rough estimates, from structures that learned potentials relaxed, put some other structures of this formula higher, and DFT didn't calculate them.", "Nearly all the compounds of Am from which the hull is built are copies of like elements' compounds, so a missing competing phase is likelier than usual.", "A partly filled 5f shell has several states in r²SCAN, and a calculation can end in one that is up to 0.1 eV per atom above the lowest, with another gap and another ranking of the magnetic orders. In our tests against measurement, r²SCAN bound trivalent americium too weakly, by about 0.8 eV for each Am atom, and tetravalent by 0.4. So it can make americium divalent where it really isn't.", "r²SCAN puts the filled 5f levels of americium too high and the empty ones too low, so the real gap may be much wider than r²SCAN's, as it was by 1.5 to 2 eV in our tests of three dioxides.", "r²SCAN can choose the wrong magnetic order, or give one to a crystal that really has none."], "caution": "The crystal's structure or ground state is in some doubt; see the notes after the results.", "values": {"band_gap_eV": 2.4, "gap_type": "indirect", "valence_top_at": "zone-boundary point k = (0.5, 0, 0.5)", "conduction_bottom_at": "zone-boundary point k = (0, 0.5, 0)", "least_direct_gap_eV": 2.69, "least_direct_gap_at": "zone-boundary point k = (0.5, 0.5, 0.5)", "band_gap_with_spin_orbit_eV": null}, "structure": {"cell": {"a": 6.115, "b": 8.557, "c": 6.181, "beta": 89.84}, "sites": [["Ba", "2e", 0.0062, 0.25, 0.5311], ["Sr", "2e", 0.4903, 0.25, 0.0383], ["Am", "2a", 0, 0, 0], ["Am", "2d", 0.5, 0, 0.5], ["O", "2e", 0.5762, 0.25, 0.4559], ["O", "2e", 0.9032, 0.25, 0.9921], ["O", "4f", 0.2218, 0.0385, 0.2917], ["O", "4f", 0.2835, 0.0523, 0.7984]], "relaxed_in": "r²SCAN", "starting_structure": "a guess, made by putting other elements into another crystal's structure, with its cell estimated from like compounds, by learned potentials and a fit to DFT's volumes"}, "ground_state": {"method": "r²SCAN", "program": "our DFT code", "energy_above_hull_meV_per_atom": 14, "band_gap_eV": 0.67, "band_gap_with_spin_orbit_eV": 0.65, "magnetic_order": "antiferromagnetic"}, "notes_on_the_results": {"notes": ["HSE06 with spin–orbit coupling isn't set up here for magnets. The change that the coupling makes in r²SCAN would leave a gap of 2.38 eV, but what it does to this partly filled shell there needn't hold in HSE06.", "The remaining notes are on the crystal's structure and ground state.", "The ground state's moments on americium are the spins alone, without the orbital moments that spin–orbit coupling brings. The real moments on americium, and their order, may be quite different, or they may vanish."]}, "run_times": {"this_property": ["Our DFT code, HSE06 single point with band energies, 2 runs (20 atoms, 24 k-points, spin-polarised): 6.2 min (bands at 6 k-points) and 12 min (bands at 5 k-points) on 16 vCPUs.", "Our DFT code, PBEsol+U single point, 2 runs (20 atoms, 8 k-points, spin-polarised): 9 to 12 s each on 4 vCPUs (AMD EPYC).", "Our DFT code, PBEsol+U search for the lowest filling of the orbitals (20 atoms, 8 k-points, spin-polarised, light settings): 37 s on 4 vCPUs (AMD EPYC).", "Together these used 4.9 vCPU-hours."]}}